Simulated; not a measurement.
{"formula": "TiBe12", "space_group": "I4/mmm", "property": "the elastic constants, and the bulk, shear and Young's moduli", "method": {"name": "small strains, starting from the crystal as relaxed in SCAN", "program": "VASP 6.6.1", "run_in": "SCAN", "as_run": ["VASP strained the relaxed crystal, in SCAN."], "in_general": "The cell is strained slightly along each independent direction, its atoms are relaxed, and the elastic constants are read from the stresses, in the ground state's own method and magnetic order. The moduli are Hill's means for a dense polycrystal at 0 K. They say how a perfect crystal gives at first, and nothing of when it yields or breaks. Our DFT code, VASP or ABINIT gives the forces and stresses, and our own scripts fit the constants to them. Outside our DFT code they also relax the atoms, and they correct VASP's stress for its cutoff."}, "notes": ["VASP strained the relaxed crystal, in SCAN."], "values": {"bulk_modulus_in_GPa": 127, "shear_modulus_in_GPa": 137, "Young's_modulus_in_GPa": 302}, "structure": {"cell": {"a": 7.315, "c": 4.161}, "sites": [["Ti", "2a", 0, 0, 0], ["Be", "8f", 0.25, 0.25, 0.25], ["Be", "8i", 0.3505, 0, 0], ["Be", "8j", 0.2833, 0.5, 0]], "relaxed_in": "SCAN", "starting_structure": "a calculated one from the Materials Project"}, "notes_on_the_results": {"notes": ["Elastic constants in GPa (atoms relaxed under strains of about 2%, x along a and y in the plane of a and b): C₁₁ = 357, C₁₂ = −1.8, C₁₃ = 35.7, C₃₃ = 287, C₄₄ = 130, C₆₆ = 120.", "A polycrystal, by Hill's mean: bulk modulus 127 GPa, shear modulus 137 GPa, Young's modulus 302 GPa, Poisson's ratio 0.10."]}, "run_times": {"this_calculation": ["The learned potential PET-OMat, finite-difference Hessian to precondition DFT's relaxation, 5 runs (13 atoms): 14 to 16 s each on 4 vCPUs (AMD EPYC), summing to 77 s.", "VASP, SCAN relaxation in a fixed cell for the elastic constants, 5 runs (13 atoms, 14×14×14 k-mesh, spin-polarised): from 46 min (5 steps) to 5.1 h (9 steps) on 32 vCPUs, summing to 11 h.", "Together these used 339 vCPU-hours."]}}